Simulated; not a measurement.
{"formula": "Cs2AsOF5", "space_group": "I4mm", "property": "lattice thermal conductivity", "of": {"temperature_K": 600}, "method": {"name": "the phonons' Boltzmann equation with three-phonon, four-phonon and isotope scattering, and wave-like tunnelling between branches, on forces from r²SCAN", "program": "The DFT code, phono3py 4.13 and FourPhonon 1.3, with our own scripts for the force constants", "known_error": "In our tests near 300 K, some in PBEsol, crystals that were too anharmonic for this method or had imaginary modes came out at 0.3 to 4 times the measured value."}, "notes": ["The crystal is taken as perfectly ordered, and any mixing of its elements on one kind of site, as in a solid solution, would usually lower the conductivity, and greatly if their masses differ widely.", "An element's sites are numbered in the order in which the structure lists them.", "Wavevectors q are in the reciprocal axes of the conventional cell.", "The remaining notes are on the crystal's structure and ground state.", "The gap of a halide in r²SCAN is typically 25 to 35% too narrow, by our tests."], "caution": "Some of these results are doubtful; see the notes after them.", "values": {"conductivity_W_per_m_K": null}, "structure": {"cell": {"a": 6.247, "c": 9.434}, "sites": [["Cs", "4b", 0, 0.5, 0], ["As", "2a", 0, 0, 0.2358], ["O", "2a", 0, 0, 0.0601], ["F", "2a", 0, 0, 0.4285], ["F", "8c", 0.2031, 0.2031, 0.2582]], "relaxed_in": "r²SCAN", "starting_structure": "a calculated one from the Alexandria database"}, "ground_state": {"method": "r²SCAN", "program": "dft", "energy_above_hull_meV_per_atom": 0, "magnetic_order": "none"}, "notes_on_the_results": {"notes": ["The conductivity isn't settled, since at 600 K the calculated widths of its phonons are on average 25.5% of their frequencies, counting none as over 100%, and we trust this perturbation theory only up to 8%. Without four-phonon scattering, whose calculated rates are unsure once they are so high, the mean width would be 3.5%. The fitted force constants give no imaginary phonon.", "The solution itself came to 0.64 W/(m K), as a mean over directions. That and the figures below may be far off, and count as no values. In our tests, crystals that were too anharmonic mostly came out at 0.4 to 0.9 times their measured conductivities, but CuI at 4 times. The force constants were fitted to the forces in 132 randomly displaced supercells, with Born charges found by perturbation theory with r²SCAN.", "By direction, the solution came to 0.63 W/(m K) in the plane of a and b, and 0.66 along c.", "The heat capacity is 1.92 MJ/(m³ K). In displacements as large as classical thermal motion's, the cubic forces are 26% of the harmonic ones. The strongest bonds set that figure, which says little of a loosely held atom. Over all the modes, most of which carry little heat, the phonons' widths are on average 25.5% of their frequencies, and would be 3.5% without four-phonon scattering. Four-phonon collisions make 30% of the scattering of those that carry the heat.", "Half of the heat is carried by phonons below 31 cm⁻¹, and nine tenths below 65, in a spectrum that reaches 887 and whose widest gap runs from 593 to 869. Half is carried by free paths of over 3.3 nm, in modes that hold 1.6% of the heat capacity. Half is carried by phonons that are faster than 1.3 km/s, and half by those that live longer than 2.2 ps. These medians follow whichever modes still carry the heat, so more scattering can raise them.", "By frequency, in steps of 50 cm⁻¹ from zero, the shares of the heat are 82, 12, 0, 0, 0, 0, 0 and 2%, with 4% above 400. By branch, counted from the lowest at each wavevector, the first 6 carry 29, 26, 30, 1, 3 and 4%, and the other 21 together 7%.", "These are the 8 modes with the largest shares of the heat on this mesh of 1,134 wavevectors, each with its number of equivalent wavevectors, its frequency, speed and lifetime, and their joint share: branch 3 at q = (1/9, 0, 0), ×4, 15 cm⁻¹, 2.5 km/s, 14 ps, 4.4%; branch 1 at q = (1/9, 0, 0), ×4, 7 cm⁻¹, 1.2 km/s, 50 ps, 3.7%; branch 3 at q = (0, 0, 1/7), ×2, 13 cm⁻¹, 2.5 km/s, 21 ps, 2.8%; branch 1 at q = (1/9, 0, 1/7), ×8, 9 cm⁻¹, 1.2 km/s, 22 ps, 2.5%; branch 3 at q = (1/9, 1/9, 0), ×4, 21 cm⁻¹, 2.5 km/s, 7.3 ps, 1.9%; branch 3 at q = (1/9, 0, 1/7), ×8, 20 cm⁻¹, 2.6 km/s, 3.4 ps, 1.9%; branch 3 at q = (1/9, 1/9, 1/7), ×8, 25 cm⁻¹, 2.5 km/s, 4.0 ps, 1.8%; branch 3 at q = (2/9, 1/9, 1/7), ×16, 35 cm⁻¹, 2.3 km/s, 2.5 ps, 1.7%. The modes nearest Γ also stand for the longer waves that the mesh misses, so their shares, and those of the lowest frequencies, depend on the mesh. The four-phonon rates are sampled at random, so the lifetime and share of a mode that is scattered mostly that way can be far off.", "It would be 49% higher without four-phonon scattering, the same with one isotope of each element, and the same by relaxation times. Tunnelling between modes gives 52% of it, or 0.33 W/(m K), which is left out of the shares of the heat above. Our own correction for the longest sound waves, which phono3py's mesh samples poorly, gives 5% of the conductivity. In grains of 100 nm, whose walls scatter every phonon, it is 0.61 W/(m K), or 95% as much. That includes 0.33 W/(m K) of tunnelling, which was calculated again with the walls' scattering added to the modes' widths. Of the heat in those grains, tunnelling aside, half is carried below 33 cm⁻¹ and nine tenths below 68, and the lowest three branches carry 84%. With tunnelling, the conductivity within such a grain is 0.60 W/(m K) along a, 0.60 along b and 0.63 along c. Tunnelling isn't calculated again for the mean values without four-phonon scattering and with one isotope of each element, but is held at 0.33 W/(m K).", "By the fitted force constants, the lowest optical mode at Γ is 60 cm⁻¹, moving the atoms mostly along c, with 100% of its kinetic energy on Cs; and the lowest mode of the waves that double the cell, at q = (1/2, 0, 1/2), is 29 cm⁻¹, with 58% of its kinetic energy on Cs, 20% on F (17% on F2) and 18% on As. Under 40 cm⁻¹ the fit can be off by tens of cm⁻¹, and can hide a weak instability. A mode can be low because its atoms are heavy, so these shares needn't show which atom is held most loosely.", "At 600 K its phonons are strongly damped. Heat then also shifts their frequencies, which is left out, and can change the value by a third or more.", "A separate calculation of its harmonic spectrum, by frozen waves, found no imaginary mode at its own wavevectors."]}, "run_times": {"this_property": ["Drawing of randomly displaced supercells: 1 s on 4 vCPUs (AMD EPYC).", "r²SCAN single point, 124 runs: from 8 s (27 atoms, 4 k-points) to 49 s (36 atoms, 2×2×2 k-mesh) on 4 vCPUs (Intel Xeon), summing to 54 min.", "r²SCAN single point, 12 runs (45 atoms): from 7 s (2×2×2 k-mesh) to 21 s (9 k-points) on 16 vCPUs (Intel Xeon), summing to 2.7 min.", "r²SCAN DFPT permittivity and Born charges with their ground state (9 atoms, 75 k-points, further k-points of its own for the field's response): 24 s on 4 vCPUs (Intel Xeon).", "phono3py and FourPhonon, phonon Boltzmann transport with three-phonon scattering and randomly sampled four-phonon processes, after a fit of force constants to given forces (9 atoms, 1,134 three-phonon q-points): 3.0 min on 16 vCPUs (AMD EPYC).", "Together these used 5.2 vCPU-hours."]}}